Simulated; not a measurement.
{"formula": "BaH2SiP4O14", "space_group": "P-1", "property": "infrared spectrum", "method": {"name": "r²SCAN, from the harmonic vibrations at Γ and the Born charges", "program": "dft", "known_error": "In our tests of r²SCAN on 200 measured infrared and Raman lines of 41 crystals, half of the frequencies were within 1.6% and nine in ten within 7%, soft ones worst, but no intensity was compared with a measurement."}, "notes": ["By symmetry, the optical modes are 30Ag, seen in Raman spectra alone; and 33Au, seen in infrared spectra alone.", "Only a few kinds of bond are examined in naming a mode's motion, so it may also stretch others.", "The lines are at their harmonic, transverse frequencies. Stability away from Γ wasn't calculated. Intensities are areas, averaged over directions and for a mole of the formula as it's written. A relative one has the largest as 100, and is null where symmetry forbids the line. Only the main shares of the kinetic energy are given.", "The remaining notes are on the crystal's structure and ground state.", "The gap in r²SCAN is typically 20 to 30% too narrow, by our tests."], "caution": "Some of these results are doubtful; see the notes after them.", "structure": {"cell": {"a": 4.614, "b": 6.613, "c": 9.024, "alpha": 75.14, "beta": 85.55, "gamma": 75.82}, "sites": [["Ba", "1a", 0, 0, 0], ["H", "2i", 0.4582, 0.4583, 0.1693], ["Si", "1b", 0, 0, 0.5], ["P", "2i", 0.0954, 0.5614, 0.7376], ["P", "2i", 0.4138, 0.1687, 0.6651], ["O", "2i", 0.0736, 0.2285, 0.3642], ["O", "2i", 0.1137, 0.5613, 0.1658], ["O", "2i", 0.1491, 0.0743, 0.6483], ["O", "2i", 0.2884, 0.4258, 0.6267], ["O", "2i", 0.3206, 0.6118, 0.8349], ["O", "2i", 0.3542, 0.8524, 0.4616], ["O", "2i", 0.4871, 0.9093, 0.172]], "relaxed_in": "r²SCAN", "starting_structure": "a measured one from the Crystallography Open Database"}, "values": {"infrared_active_lines": 33, "strongest_line_cm-1": 2732, "its_intensity_km_per_mol": 7505, "total_intensity_km_per_mol": 23398, "highest_polar_longitudinal_frequency_cm-1": 2837, "lines": [{"frequency_cm-1": 56, "symmetry": "Au", "relative_intensity": 0, "raman_active": false, "kinetic_energy": "Ba 73%, O 16%"}, {"frequency_cm-1": 67, "symmetry": "Ag", "relative_intensity": null, "raman_active": true, "kinetic_energy": "O 73%, P 26%"}, {"frequency_cm-1": 99, "symmetry": "Au", "relative_intensity": 0, "raman_active": false, "kinetic_energy": "Ba 63%, O 25%"}, {"frequency_cm-1": 118, "symmetry": "Ag", "relative_intensity": null, "raman_active": true, "kinetic_energy": "O 81%, P 18%"}, {"frequency_cm-1": 118, "symmetry": "Au", "relative_intensity": 2, "raman_active": false, "kinetic_energy": "Ba 59%, O 32%"}, {"frequency_cm-1": 123, "symmetry": "Au", "relative_intensity": 0, "raman_active": false, "kinetic_energy": "O 73%", "motion": "turns HP₂O₇ groups"}, {"frequency_cm-1": 132, "symmetry": "Au", "relative_intensity": 0, "raman_active": false, "kinetic_energy": "O 77%", "motion": "bends HP₂O₇ groups"}, {"frequency_cm-1": 134, "symmetry": "Ag", "relative_intensity": null, "raman_active": true, "kinetic_energy": "O 80%, P 19%", "motion": "turns HP₂O₇ groups"}, {"frequency_cm-1": 146, "symmetry": "Ag", "relative_intensity": null, "raman_active": true, "kinetic_energy": "O 81%, P 18%", "motion": "bends HP₂O₇ groups"}, {"frequency_cm-1": 183, "symmetry": "Ag", "relative_intensity": null, "raman_active": true, "kinetic_energy": "O 79%, P 20%", "motion": "shifts HP₂O₇ groups"}, {"frequency_cm-1": 204, "symmetry": "Au", "relative_intensity": 0, "raman_active": false, "kinetic_energy": "O 88%", "motion": "bends HP₂O₇ groups"}, {"frequency_cm-1": 210, "symmetry": "Au", "relative_intensity": 0, "raman_active": false, "kinetic_energy": "O 80%, P 16%", "motion": "turns HP₂O₇ groups"}, {"frequency_cm-1": 211, "symmetry": "Ag", "relative_intensity": null, "raman_active": true, "kinetic_energy": "O 81%, P 18%"}, {"frequency_cm-1": 221, "symmetry": "Ag", "relative_intensity": null, "raman_active": true, "kinetic_energy": "O 85%"}, {"frequency_cm-1": 258, "symmetry": "Au", "relative_intensity": 4, "raman_active": false, "kinetic_energy": "O 86%", "motion": "turns HP₂O₇ groups"}, {"frequency_cm-1": 267, "symmetry": "Ag", "relative_intensity": null, "raman_active": true, "kinetic_energy": "O 92%", "motion": "bends HP₂O₇ groups"}, {"frequency_cm-1": 290, "symmetry": "Au", "relative_intensity": 0, "raman_active": false, "kinetic_energy": "O 78%", "motion": "bends HP₂O₇ groups"}, {"frequency_cm-1": 297, "symmetry": "Ag", "relative_intensity": null, "raman_active": true, "kinetic_energy": "O 85%", "motion": "bends HP₂O₇ groups"}, {"frequency_cm-1": 331, "symmetry": "Au", "relative_intensity": 0, "raman_active": false, "kinetic_energy": "O 93%", "motion": "bends HP₂O₇ groups"}, {"frequency_cm-1": 369, "symmetry": "Au", "relative_intensity": 0, "raman_active": false, "kinetic_energy": "O 87%", "motion": "bends HP₂O₇ groups"}, {"frequency_cm-1": 378, "symmetry": "Ag", "relative_intensity": null, "raman_active": true, "kinetic_energy": "O 80%, P 19%", "motion": "bends HP₂O₇ groups"}, {"frequency_cm-1": 391, "symmetry": "Au", "relative_intensity": 5, "raman_active": false, "kinetic_energy": "O 64%, Si 27%", "motion": "bends HP₂O₇ groups"}, {"frequency_cm-1": 406, "symmetry": "Ag", "relative_intensity": null, "raman_active": true, "kinetic_energy": "O 86%", "motion": "bends HP₂O₇ groups"}, {"frequency_cm-1": 425, "symmetry": "Au", "relative_intensity": 4, "raman_active": false, "kinetic_energy": "O 67%, Si 24%", "motion": "bends HP₂O₇ groups"}, {"frequency_cm-1": 431, "symmetry": "Au", "relative_intensity": 4, "raman_active": false, "kinetic_energy": "O 72%", "motion": "bends HP₂O₇ groups"}, {"frequency_cm-1": 436, "symmetry": "Ag", "relative_intensity": null, "raman_active": true, "kinetic_energy": "O 83%, P 16%", "motion": "bends HP₂O₇ groups"}, {"frequency_cm-1": 455, "symmetry": "Au", "relative_intensity": 0, "raman_active": false, "kinetic_energy": "O 75%", "motion": "bends HP₂O₇ groups"}, {"frequency_cm-1": 457, "symmetry": "Ag", "relative_intensity": null, "raman_active": true, "kinetic_energy": "O 85%", "motion": "bends HP₂O₇ groups"}, {"frequency_cm-1": 475, "symmetry": "Ag", "relative_intensity": null, "raman_active": true, "kinetic_energy": "O 81%, P 18%", "motion": "bends HP₂O₇ groups"}, {"frequency_cm-1": 476, "symmetry": "Au", "relative_intensity": 12, "raman_active": false, "kinetic_energy": "O 66%, Si 22%", "motion": "bends HP₂O₇ groups"}, {"frequency_cm-1": 485, "symmetry": "Au", "relative_intensity": 8, "raman_active": false, "kinetic_energy": "O 74%, P 25%", "motion": "bends HP₂O₇ groups"}, {"frequency_cm-1": 504, "symmetry": "Ag", "relative_intensity": null, "raman_active": true, "kinetic_energy": "O 81%, P 18%", "motion": "bends HP₂O₇ groups"}, {"frequency_cm-1": 544, "symmetry": "Ag", "relative_intensity": null, "raman_active": true, "kinetic_energy": "O 82%, P 16%", "motion": "bends HP₂O₇ groups"}, {"frequency_cm-1": 545, "symmetry": "Au", "relative_intensity": 12, "raman_active": false, "kinetic_energy": "O 74%, P 23%", "motion": "bends HP₂O₇ groups"}, {"frequency_cm-1": 551, "symmetry": "Ag", "relative_intensity": null, "raman_active": true, "kinetic_energy": "O 75%, P 25%", "motion": "bends HP₂O₇ groups"}, {"frequency_cm-1": 562, "symmetry": "Au", "relative_intensity": 7, "raman_active": false, "kinetic_energy": "O 51%, Si 29%, P 20%", "motion": "bends HP₂O₇ groups"}, {"frequency_cm-1": 581, "symmetry": "Ag", "relative_intensity": null, "raman_active": true, "kinetic_energy": "O 74%, P 25%", "motion": "bends HP₂O₇ groups"}, {"frequency_cm-1": 605, "symmetry": "Au", "relative_intensity": 4, "raman_active": false, "kinetic_energy": "Si 49%, O 41%", "motion": "stretches Si–O"}, {"frequency_cm-1": 651, "symmetry": "Ag", "relative_intensity": null, "raman_active": true, "kinetic_energy": "O 65%, P 34%", "motion": "bends HP₂O₇ groups"}, {"frequency_cm-1": 652, "symmetry": "Au", "relative_intensity": 3, "raman_active": false, "kinetic_energy": "O 53%, Si 33%", "motion": "stretches Si–O"}, {"frequency_cm-1": 711, "symmetry": "Au", "relative_intensity": 4, "raman_active": false, "kinetic_energy": "O 43%, P 29%, Si 28%", "motion": "bends HP₂O₇ groups"}, {"frequency_cm-1": 771, "symmetry": "Au", "relative_intensity": 9, "raman_active": false, "kinetic_energy": "P 42%, O 41%", "motion": "stretches P–O symmetrically"}, {"frequency_cm-1": 774, "symmetry": "Ag", "relative_intensity": null, "raman_active": true, "kinetic_energy": "O 57%, P 40%", "motion": "stretches P–O symmetrically"}, {"frequency_cm-1": 847, "symmetry": "Au", "relative_intensity": 1, "raman_active": false, "kinetic_energy": "H 88%", "motion": "bends HP₂O₇ groups"}, {"frequency_cm-1": 871, "symmetry": "Ag", "relative_intensity": null, "raman_active": true, "kinetic_energy": "H 91%", "motion": "bends HP₂O₇ groups"}, {"frequency_cm-1": 955, "symmetry": "Ag", "relative_intensity": null, "raman_active": true, "kinetic_energy": "O 76%, P 23%", "motion": "stretches P–O"}, {"frequency_cm-1": 959, "symmetry": "Au", "relative_intensity": 27, "raman_active": false, "kinetic_energy": "O 74%, P 24%", "motion": "stretches P–O antisymmetrically"}, {"frequency_cm-1": 992, "symmetry": "Ag", "relative_intensity": null, "raman_active": true, "kinetic_energy": "O 76%, P 21%", "motion": "stretches P–O"}, {"frequency_cm-1": 994, "symmetry": "Au", "relative_intensity": 12, "raman_active": false, "kinetic_energy": "O 75%, P 22%", "motion": "stretches P–O"}, {"frequency_cm-1": 1046, "symmetry": "Ag", "relative_intensity": null, "raman_active": true, "kinetic_energy": "O 68%, P 32%", "motion": "stretches P–O antisymmetrically"}, {"frequency_cm-1": 1065, "symmetry": "Au", "relative_intensity": 1, "raman_active": false, "kinetic_energy": "O 83%", "motion": "stretches P–O"}, {"frequency_cm-1": 1078, "symmetry": "Ag", "relative_intensity": null, "raman_active": true, "kinetic_energy": "O 73%, P 24%", "motion": "stretches P–O"}, {"frequency_cm-1": 1085, "symmetry": "Au", "relative_intensity": 33, "raman_active": false, "kinetic_energy": "O 69%, P 22%", "motion": "stretches P–O"}, {"frequency_cm-1": 1120, "symmetry": "Ag", "relative_intensity": null, "raman_active": true, "kinetic_energy": "O 70%, P 16%", "motion": "stretches P–O"}, {"frequency_cm-1": 1122, "symmetry": "Au", "relative_intensity": 7, "raman_active": false, "kinetic_energy": "O 70%, P 25%", "motion": "stretches P–O"}, {"frequency_cm-1": 1156, "symmetry": "Ag", "relative_intensity": null, "raman_active": true, "kinetic_energy": "O 62%, P 37%", "motion": "stretches P–O antisymmetrically"}, {"frequency_cm-1": 1157, "symmetry": "Au", "relative_intensity": 18, "raman_active": false, "kinetic_energy": "O 58%, P 40%", "motion": "stretches P–O antisymmetrically"}, {"frequency_cm-1": 1188, "symmetry": "Au", "relative_intensity": 30, "raman_active": false, "kinetic_energy": "O 55%, P 38%", "motion": "stretches P–O antisymmetrically"}, {"frequency_cm-1": 1210, "symmetry": "Au", "relative_intensity": 0, "raman_active": false, "kinetic_energy": "H 70%, O 16%", "motion": "bends HP₂O₇ groups"}, {"frequency_cm-1": 1213, "symmetry": "Ag", "relative_intensity": null, "raman_active": true, "kinetic_energy": "H 74%", "motion": "bends HP₂O₇ groups"}, {"frequency_cm-1": 1276, "symmetry": "Ag", "relative_intensity": null, "raman_active": true, "kinetic_energy": "O 59%, P 40%", "motion": "stretches P–O antisymmetrically"}, {"frequency_cm-1": 2724, "symmetry": "Ag", "relative_intensity": null, "raman_active": true, "kinetic_energy": "H 92%", "motion": "stretches O–H"}, {"frequency_cm-1": 2732, "symmetry": "Au", "relative_intensity": 100, "raman_active": false, "kinetic_energy": "H 92%", "motion": "stretches O–H"}]}, "ground_state": {"method": "r²SCAN", "program": "dft", "energy_above_hull_meV_per_atom": 0, "magnetic_order": "none"}, "notes_on_the_results": {"notes": ["The Born charges, as means over directions and each element's atoms, are 2.76 for Ba, 0.89 for H, 4.31 for Si, 3.54 for P and −1.64 for O. A line's dipole needn't follow from the mean Born charges, since their principal values run from 0.32 to 1.98 for H and from −2.99 to −0.87 for O.", "A proton lies in a short hydrogen bond, which harmonic vibrations describe poorly."]}, "run_times": {"this_property": ["r²SCAN DFPT Γ-point phonons, permittivity and Born charges with their ground state (22 atoms, 40 k-points, further k-points of its own for the field's response): 46 s on 16 vCPUs (Intel Xeon)."]}}